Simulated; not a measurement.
{"formula": "Pd4Cu4Au3", "space_group": "Immm", "property": "Mössbauer parameters", "of": {"nucleus": "197Au"}, "method": {"name": "r²SCAN", "program": "dft", "known_error": "Those of linear gold(I) were 11 to 38% too small, and those of square-planar gold(III) up to 1.9 mm/s off, most of all where the measured one is near zero."}, "notes": ["Spin–orbit coupling is left out, which can move the gradients at and beside Au. In our tests it moved some heavy elements' by next to nothing, and Bi's in Bi₂Se₃ by over half."], "caution": "Some of these results are doubtful; see the notes after them.", "structure": {"cell": {"a": 2.807, "b": 3.65, "c": 31.089}, "sites": [["Pd", "4i", 0, 0, 0.1888], ["Pd", "4i", 0, 0, 0.4499], ["Cu", "4i", 0, 0, 0.0926], ["Cu", "4i", 0, 0, 0.2707], ["Au", "2a", 0, 0, 0], ["Au", "4i", 0, 0, 0.3618]], "relaxed_in": "r²SCAN", "starting_structure": "a calculated one from the Alexandria database"}, "values": {"sites": {"Au1": {"isomer_shift_mm_per_s": null, "quadrupole_splitting_mm_per_s": -0.24}, "Au2": {"isomer_shift_mm_per_s": null, "quadrupole_splitting_mm_per_s": 0.68, "Vzz_1e21_V_per_m2": 6.25, "asymmetry": 0.43, "Vzz_axis": "along b"}}}, "ground_state": {"method": "r²SCAN", "program": "dft", "energy_above_hull_meV_per_atom": 38, "magnetic_order": "none"}, "notes_on_the_results": {"notes": ["The parameters are for atoms at rest. Velocities are for the γ ray of 77.3 keV. The splitting has the sign of eQVzz, for the ground level's tabulated quadrupole moment Q of +547 mb (Stone, IAEA, INDC(NDS)-0833, 2021). A site's number counts its element's sites in the structure's order.", "At Au1 the isomer shift comes out as +0.97 mm/s.", "At Au1, a coarser mesh of k-points changes the quadrupole splitting by 0.07 mm/s.", "So its gradient, in 10²¹ V/m², isn't given as a value: Vzz = −2.27 along a (towards a neighbouring Au) and η = 0.11.", "At Au2 the isomer shift comes out as +1.19 mm/s.", "By Löwdin's projections in the DFT code, Au1's d orbitals hold 9.73 electrons, and dxy + dx²−y² − (dxz + dyz)/2 − dz² is +0.03, with z along the axis of Vzz; Au2's d orbitals hold 9.74 electrons, and dxy + dx²−y² − (dxz + dyz)/2 − dz² is −0.02, with z along the axis of Vzz. These counts move charge from anions to cations, so they compare only between sites with like neighbours, and to about 0.03 electron. A positive imbalance makes Vzz more positive, but uneven p orbitals, which aren't counted, often outweigh it.", "The isomer shift is against a source in Pt, from the density at the nucleus by a straight line that is fitted to the measured shifts of 12 sites. It misses those by nearly a fifth of their range, so the shift isn't given as a value."]}, "run_times": {"this_property": ["r²SCAN single point with electric field gradients (11 atoms, 1,152 k-points): 54 s on 4 vCPUs (Intel Xeon).", "r²SCAN single point with electric field gradients on a coarser k-mesh as a check (11 atoms, 648 k-points): 27 s on 4 vCPUs (Intel Xeon).", "r²SCAN single point (11 atoms, 648 k-points): 29 s on 16 vCPUs (AMD EPYC).", "Together these used 13 vCPU-minutes."]}}